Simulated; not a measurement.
{"formula": "C20H12N2O2", "space_group": "P-1", "property": "band gap under pressure", "method": {"name": "r²SCAN+rVV10, from cells of slightly less and more volume with the shape and atoms relaxed, at 0 K", "program": "dft", "known_error": "In our tests of r²SCAN on nine mostly stiff crystals without moments, the gap's dE/d ln V was on average 1.0 eV from the measured one and its dE/dP 7 meV per GPa, though a soft crystal's error per GPa can be many times that."}, "notes": ["Its molecules, chains or layers are only weakly bound to one another, so the modulus, and any slope per GPa, is rough."], "caution": "The crystal's structure or ground state is in some doubt; see the notes after the results.", "values": {"gap_slope_with_pressure_meV_per_GPa": -105, "gap_slope_with_log_volume_eV": 1.36, "least_direct_gap_slope_with_log_volume_eV": 1.2, "hydrostatic_bulk_modulus_GPa": 13.0}, "structure": {"cell": {"a": 3.734, "b": 6.387, "c": 14.621, "alpha": 101.7, "beta": 97.39, "gamma": 100.35}, "sites": [["C", "2i", 0.0203, 0.1747, 0.0773], ["C", "2i", 0.0382, 0.3565, 0.1579], ["C", "2i", 0.1355, 0.5363, 0.6839], ["C", "2i", 0.1241, 0.6999, 0.7631], ["C", "2i", 0.1367, 0.0428, 0.9192], ["C", "2i", 0.1525, 0.214, 0.9964], ["C", "2i", 0.2822, 0.5879, 0.6078], ["C", "2i", 0.2715, 0.9205, 0.7642], ["C", "2i", 0.4191, 0.8083, 0.6085], ["C", "2i", 0.4159, 0.9727, 0.6853], ["H", "2i", -0.0278, 0.6319, 0.3145], ["H", "2i", 0.2897, 0.4602, 0.5472], ["H", "2i", 0.2631, 0.381, 0.9939], ["H", "2i", 0.4082, 0.2375, 0.8423], ["H", "2i", 0.4734, 0.8569, 0.3123], ["H", "2i", 0.4655, 0.1503, 0.4516], ["O", "2i", 0.1823, 0.5483, 0.1582], ["N", "2i", 0.2716, 0.0826, 0.8404]], "relaxed_in": "r²SCAN+rVV10", "starting_structure": "a measured one from the Crystallography Open Database"}, "ground_state": {"method": "r²SCAN+rVV10", "program": "dft", "energy_above_hull_meV_per_atom": 168, "band_gap_eV": 1.46, "magnetic_order": "none"}, "notes_on_the_results": {"notes": ["With 2% less and more volume (steps of 0.02 in ln V), and the shape and atoms relaxed, the pressure changes by +0.28 and −0.23 GPa, which is a bulk modulus of 13.0 GPa. Each 1% of volume changes a by 0.29%, b by 0.30% and c by 0.56%, and the angles too.", "The r²SCAN+rVV10 gap changes by −30 meV when squeezed and by +24 meV when stretched, so dE/d ln V is 1.36 eV and dE/dP is −105.1 meV per GPa.", "The least direct gap changes by −25 meV when squeezed and by +23 meV when stretched, so its dE/d ln V is 1.20 eV and its dE/dP is −92.8 meV per GPa.", "The remaining notes are on the crystal's structure and ground state.", "In our tests on crystals of molecules, so narrow a gap in r²SCAN+rVV10 was typically 25 to 40% narrower than HSE06's, which may itself be too narrow."]}, "run_times": {"this_property": ["r²SCAN+rVV10 relaxation in a fixed cell, 11 runs (36 atoms, 140 k-points): from 16 s (4 steps) to 95 s (7 steps) on 16 vCPUs, summing to 8.8 min.", "r²SCAN+rVV10 single point with band energies, 3 runs (36 atoms, 32 k-points, bands at 64 k-points): 11 to 18 s each on 16 vCPUs (Intel Xeon), summing to 40 s.", "Together these used 2.5 vCPU-hours."]}}